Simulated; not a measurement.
{"formula": "Y6SbP3S2", "space_group": "C2/m", "property": "Bader charges", "method": {"name": "r²SCAN, with Bader's analysis of the density", "program": "our DFT code", "known_error": "In our tests on over 100 crystals, our DFT code's and VASP's mean charges of an element differed by 0.01 e in the median, and by about 0.3 e at most, in perchlorates, where our DFT code's match a calculation with all the electrons."}, "notes": ["Sites are numbered by element in the order of the structure's list, and are given only where an element's atoms differ by 0.05 e or more.", "A Bader charge is not an oxidation state: in a salt it's usually smaller, and in an alloy it also counts how the atoms share the space.", "Our own script averages the atoms' charges, and gives any maximum of the density on a bond between two like atoms of a non-metal or metalloid to those atoms.", "Electrons between the atoms, as in an electride, count as an atom's unless the density has a maximum there.", "The values leave out spin–orbit coupling."], "structure": {"cell": {"a": 17.678, "b": 4.039, "c": 8.136, "beta": 103.7}, "sites": [["Y", "4i", 0.1652, 0, 0.5888], ["Y", "4i", 0.1734, 0, 0.0803], ["Y", "4i", 0.4989, 0, 0.267], ["Sb", "2a", 0, 0, 0], ["P", "2c", 0, 0, 0.5], ["P", "4i", 0.3336, 0, 0.1695], ["S", "4i", 0.3304, 0, 0.6621]], "relaxed_in": "r²SCAN", "starting_structure": "a calculated one from the Alexandria database"}, "values": {"mean_charges_e": {"Y": 1.81, "Sb": -1.73, "P": -1.99, "S": -1.56}, "charges_of_unlike_sites_e": {"Y1": 1.85, "Y2": 1.81, "Y3": 1.76}, "mean_basin_volumes_Å3": {"Y": 15.5, "Sb": 37.7, "P": 30.9, "S": 29.5}}, "ground_state": {"method": "r²SCAN", "program": "our DFT code", "energy_above_hull_meV_per_atom": 42, "magnetic_order": "none"}, "run_times": {"this_property": ["Our DFT code, r²SCAN single point with Bader charges (12 atoms, 288 k-points): 15 s on 16 vCPUs (Intel Xeon)."]}}